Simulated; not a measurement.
{"formula": "MgInVS4", "space_group": "Imma", "property": "electric field gradients and quadrupole couplings", "method": {"name": "r²SCAN", "program": "dft", "known_error": "In our tests on 74 crystals, none a known magnet or with a U, 83 quadrupole couplings lay typically 10% from the measured ones, but small ones can be far off, and in four salts with nearly degenerate d orbitals Fe's Mössbauer splittings were mostly 1.6 to 3 times too large."}, "notes": ["The gradients are for atoms at rest. Vzz is the tensor's principal value of largest size. A coupling is the size of eQVzz/h, for the isotope's tabulated quadrupole moment Q (Stone, IAEA, INDC(NDS)-0833, 2021). A site's number counts its element's sites in the structure's order.", "Spin–orbit coupling is left out, which can move the gradients at and beside In. In our tests it moved some heavy elements' by next to nothing, and Bi's in Bi₂Se₃ by over half.", "The remaining notes are on the crystal's structure and ground state.", "r²SCAN can choose the wrong magnetic order, or give one to a crystal that really has none."], "caution": "Some of these results are doubtful; see the notes after them.", "values": {"sites": {"Mg": {"Vzz_1e21_V_per_m2": -0.31, "asymmetry": 0.56, "isotope": "25Mg", "quadrupole_coupling_size_MHz": 1.48, "highest_NQR_line_MHz": 0.42}, "In": {"Vzz_1e21_V_per_m2": 7.17, "asymmetry": 0.14, "isotope": "115In", "quadrupole_coupling_size_MHz": 134, "highest_NQR_line_MHz": 22.3}, "V": {"Vzz_1e21_V_per_m2": -7.72, "asymmetry": 0.32, "isotope": "51V", "quadrupole_coupling_size_MHz": 9.71, "highest_NQR_line_MHz": 2.06}, "S1": {"Vzz_1e21_V_per_m2": 1.47, "asymmetry": 0.46, "isotope": "33S", "quadrupole_coupling_size_MHz": 2.46, "highest_NQR_line_MHz": 1.27}, "S2": {"Vzz_1e21_V_per_m2": 1.55, "asymmetry": 0.84, "isotope": "33S", "quadrupole_coupling_size_MHz": 2.61, "highest_NQR_line_MHz": 1.45}}}, "structure": {"cell": {"a": 7.277, "b": 7.46, "c": 10.784}, "sites": [["Mg", "4e", 0, 0.25, 0.6242], ["In", "4a", 0, 0, 0], ["V", "4c", 0.25, 0.25, 0.25], ["S", "8h", 0, 0.024, 0.246], ["S", "8i", 0.2435, 0.25, 0.0197]], "relaxed_in": "r²SCAN", "starting_structure": "a calculated one from the Alexandria database"}, "ground_state": {"method": "r²SCAN", "program": "dft", "energy_above_hull_meV_per_atom": 50, "magnetic_order": "antiferromagnetic"}, "notes_on_the_results": {"notes": ["Among the atoms of In, Vzz lies along 2 different directions.", "By Löwdin's projections, In's p orbital along the axis of Vzz holds 0.51 electrons, and the two across it 0.53 each on average. These counts move charge from anions to cations, so they compare only between sites with like neighbours, and to about 0.03 electron. In our tests an imbalance of under 0.2 electron followed the gradient poorly.", "The gradients are those of the magnetic state, whose order, uneven filling of the orbitals or slight distortion can give a site a gradient or an asymmetry that the structure's symmetry forbids. Where it makes a site's atoms differ, the largest is given. Vzz runs from +4.15 to +7.17 at In and from +1.15 to +1.47 at S1. An NQR line leaves out the hyperfine field of that order, which would split it.", "Where the asymmetry is near 1, Vzz's sign and axis say little.", "The remaining notes are on the crystal's structure and ground state.", "The crystal's relaxation began in space group Imm2 with 14 atoms in the primitive cell, and ended within 0.03 Å of the higher symmetry of space group Imma.", "In its magnetic order, a distortion strains the crystal by up to 0.4% and shifts atoms by up to 0.02 Å, which is averaged out in the structure that is given.", "Without a U, the gap in r²SCAN of a compound with moments on an open d shell can be several times too narrow."]}, "run_times": {"this_property": ["r²SCAN single point with electric field gradients (28 atoms, 64 k-points, spin-polarised): 62 s on 16 vCPUs (AMD EPYC).", "r²SCAN single point (28 atoms, 64 k-points, spin-polarised): 87 s on 16 vCPUs (AMD EPYC).", "Together these used 40 vCPU-minutes."]}}